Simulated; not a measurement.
{"subject": "A step of wet etching: the Sn–O bond of Sn(OH)–OSnOH, attacked in water by H₃PO₄, with 3 further water molecules", "context": "The cluster is a free molecule that stands for one site of SnO, with no lattice to hold it. A metal starts with at most four neighbours here, fewer than it has in many solids, and so may react far more easily than its film. Its levels include its uptake of water, which is taken to be fast, so they aren't like for like with a nonmetal's. It can take up only the case's own few waters, which it shares with any second metal, so it may still have too few. The etchant is met in hot phosphoric acid. Clusters and etchants are crossed systematically, so this needn't be a workable etch, and one step's rate isn't a film's etch rate.", "cluster_smiles": "[OH][Sn][O:2][Sn:1][OH]", "etchant_smiles": "[OH:3]P(O)(O)=O", "numbered_atoms": "1 is the centre, 2 leaves it, and 3 or an atom like it attacks. Protons on N, O, S and halogens are free to move, so the names are of the starting forms.", "total_charge": 0, "method": {"search": "A learned potential (OrbMol-v2), with a correction for the solvent that we fitted to DFT, searched at random for the complexes, intermediates and saddles, with protons passing directly or by way of the other molecules. It kept only paths on which the named etchant breaks the named bond, though a water may bind the centre too, and which leave the cluster's other bonds whole. So an attack by another of the molecules, on another bond or on a capping group may be faster. It also left out structures with a further bridge to a metal, which can be much lower. Most of that search ran on a quicker network that we taught to copy the potential, which then refined the lowest. A second search tried more of the waters on each metal, and other ways of sharing them and their protons, at the minima and saddles of the likelier paths, and a third did so again at those that then seemed to decide the barrier. DFT converged those that seemed clearly lower, and ωB97M-V chose among them. B3LYP-D4 binds each of a metal's ligands about 10 kJ/mol more weakly than ωB97M-V. That, and its liking for H₃O⁺, were then allowed for in choosing those forms, the paths and the side wells. All structures are closed shells, so no path by way of radicals, or of the solid's own electrons and holes, was searched.", "structures_and_vibrations": "B3LYP-D4 in PySCF, in a C-PCM continuum of water with SMD's radii (but at least 2 Å for metals), then converged the lowest candidates, followed each saddle downhill to both its ends by relaxations in short steps, and gave the vibrations, by differences of its forces. Its basis is def2-SVP on H to F, and def2-TZVP on heavier atoms without the main groups' f functions, with diffuse functions on N, chalcogens and halogens. Every structure, vibration and energy here is from DFT or beyond. ", "energies": "Final energies are single points by PySCF, in the def2-TZVPD basis with density fitting, in SMD's continuum of water at 25 °C, with SMD18's radii for Br and I and at least 2 Å for each metal. Elements past Kr have def2's scalar-relativistic core potentials, and there is no other relativity, no spin–orbit coupling and no counterpoise correction. The second continuum is C-PCM, with 1.2 times the van der Waals radii (1.32 Å for H, and at least 2.4 Å for metals) and no surface tensions. The values in a vacuum are on the same structures. There most ions with two or more negative charges don't bind their last electrons, which only the basis holds in. CCSD(T) is a composite estimate of its basis limit in a vacuum, with ωB97M-V's solvation energy added: Hartree–Fock in quadruple zeta, MP2's correlation extrapolated from triple and quadruple zeta (both by PySCF), and Psi4's DLPNO-CCSD(T) less its local MP2 in triple zeta, with its normal cut-offs, but for a tight one on pairs and looser ones on triples. The bases are jun-cc-pV(n+d)Z for H, B to F and Al to Cl, cc-pwCVnZ for the d block, and aug-cc-pwCVnZ less its highest diffuse shell for the heavier p block, with core potentials from Cu on. The d block's outer cores and the heavier p block's d shells are correlated, and other cores are frozen. On 14 small reactions of ours, the local approximation was 0.014 eV (0.6% of their mean size) from canonical CCSD(T) on average, and at most 0.04 eV (3%), and bound every complex a little too weakly.", "charges_and_bond_orders": "Charges, Wiberg's bond orders (both in intrinsic atomic orbitals) and frontier levels are ωB97M-V's in SMD. Atoms are numbered by their lines in that point's own structure, and angles are in degrees.", "free_energies": "A free energy adds to each method's energy the zero-point and thermal terms of a rigid rotor and harmonic oscillator, with Grimme's free-rotor entropy for soft modes, at 1 mol/L. Each state is the lowest arrangement that was found for it, with no symmetry number or entropy of conformers, so values are for one bond. Changes of conformer and of hydrogen bonds, the moves of protons away from an intermediate's centre or within the reactants' and products' complexes, and a metal's uptake of water are all taken to be fast.", "barriers_and_rates": "The barrier is the largest rise in free energy along the path, from the separate reactants, their complex, or any intermediate that is reached before that rise's top. B3LYP-D4, with estimated thermal terms, judges which minima off the path are so reached. But where such a minimum seemed deep enough to raise the barrier, and its way in lay within about 30 kJ/mol of that top, ωB97M-V at 25 °C settles it for all methods. Every method's barrier is along the path that is lowest by ωB97M-V, which needn't be its own lowest. Rates are Eyring's, with no tunnelling or recrossing. The continuum is that of pure water at 25 °C at every temperature, which is a rough stand-in for a hot or concentrated bath, and its own entropy is counted in the energy. Bringing molecules together costs a gas's entropy here, so a barrier from the separate reactants probably grows too fast with temperature, by roughly 15 kJ/mol in 100 K, and these rates give no reliable activation energy."}, "known_errors": "These calculations missed their check against measurements, in every method. On 31 measured rates of molecules in water, ωB97M-V's barriers are 13 kJ/mol (17%) off on average, which is over a hundredfold in rate. It orders 49 of 53 clearly different pairs of molecules' rates rightly, but its differences are about as far off as the measured ones are large. Against 19 etch rates of Si, Ge and their compounds, each taken as one site's barrier, it's 27 kJ/mol (30%) off, and orders only 16 of 21 clear pairs rightly, so it doesn't predict selectivities. Its 22 activation energies are 30 kJ/mol (51%) too low on average. No molecule tested an oxidation, fluoride's attack on Si, or any bond of Si or Ge but Si–O, and nothing tested HfO₂, ZrO₂, a low-k film or any III–V compound but AlN. For metals, ωB97M-V's barriers are 15 kJ/mol (29%) too low on average for eight exchanges on dissolved Al and Ga. Against nine etch rates of metals' oxides they are 44 (54%) too low, and order only 8 of 14 clear pairs rightly. In our own tests, three new searches in place of the one, with an earlier and less thorough way of following them up, moved 102 barriers by 4 kJ/mol (6%) on average, 13 of them by over 10, and by at most 26. Converging and vibrating the structures again in a triple-zeta basis on every atom moved 21 smaller cases' barriers by 1.2 kJ/mol (1.4%) on average, and by at most 4. The forces leave out the grid's response. Adding it, on a finer grid, moved 34 structures' free energies by 0.3 kJ/mol on average (0.4% of a typical barrier), and by at most 3.", "separate_reactants": {"about": "The zero of every level is the cluster alone at 1 mol/L, and the etchant together with its waters at 1 mol/L, each in the continuum. Its metal has taken up no more water there, so the other levels include any that it then binds.", "cluster": {"centre": "Sn4", "centre's_charge": 1.14, "centre's_neighbours": [{"atoms": "Sn4–O3", "group": "O(Sn), which leaves", "length_ang": 2.017, "bond_order": 0.79, "charge": -1.06, "hydrogen_bonds_accepted": 0}, {"atoms": "Sn4–O5", "group": "OH", "length_ang": 2.084, "bond_order": 0.65, "charge": -0.94, "hydrogen_bonds_accepted": 1, "angle_from_the_leaving_atom": 92}], "highest_filled_eV": -8.803, "lowest_empty_eV": 0.065}, "etchant_with_its_waters": {"molecules": "H₃PO₄ + 3 H₂O", "highest_filled_eV": -11.023, "imaginary_modes_counted_as_real_per_cm": ["14i"]}}, "mechanism": "binding first: the metal takes a new group, beside its waters or in place of one, and the bond breaks afterwards", "lowest_path_found": [{"point": "the reactants' complex", "molecules": "Sn₂H₇O₅⁺ + H₂PO₄⁻ + H₂O", "free_energy_at_25_C_kJ_per_mol": {"ωB97M-V": -99.6, "PBE0-D3(BJ)": -106.2, "r²SCAN-D4": -113.3, "LC-ωPBE-D3(BJ)": -105.3, "ωB97M-V in C-PCM": -99.0}, "energy_without_thermal_terms_by_ωB97M-V_kJ_per_mol": -176.1, "centre": "Sn4", "centre's_charge": 1.17, "centre's_neighbours": [{"atoms": "Sn4–O3", "group": "OH(Sn), which leaves", "length_ang": 2.187, "bond_order": 0.47, "charge": -0.86, "hydrogen_bonds_accepted": 0}, {"atoms": "Sn4–O5", "group": "OH₂", "length_ang": 2.255, "bond_order": 0.4, "charge": -0.74, "hydrogen_bonds_accepted": 0, "angle_from_the_leaving_atom": 85}, {"atoms": "Sn4–O11", "group": "OH", "length_ang": 2.127, "bond_order": 0.55, "charge": -0.86, "hydrogen_bonds_accepted": 2, "angle_from_the_leaving_atom": 88}]}, {"point": "saddle 1", "what": "Between the two ends of its descents, Sn4–O10 forms.", "unstable_mode_per_cm": "47i", "that_mode_mostly_changes": ["Sn4–O10"], "free_energy_at_25_C_kJ_per_mol": {"ωB97M-V": -90.2, "PBE0-D3(BJ)": -94.1, "r²SCAN-D4": -103.2, "LC-ωPBE-D3(BJ)": -94.0, "ωB97M-V in C-PCM": -103.3}, "energy_without_thermal_terms_by_ωB97M-V_kJ_per_mol": -168.9, "centre": "Sn4", "centre's_charge": 1.13, "centre's_neighbours": [{"atoms": "Sn4–O3", "group": "OH(Sn), which leaves", "length_ang": 2.169, "bond_order": 0.48, "charge": -0.86, "hydrogen_bonds_accepted": 0}, {"atoms": "Sn4–O5", "group": "OH", "length_ang": 2.141, "bond_order": 0.54, "charge": -0.85, "hydrogen_bonds_accepted": 2, "angle_from_the_leaving_atom": 92}, {"atoms": "Sn4–O10", "group": "O(P)", "length_ang": 2.997, "bond_order": 0.1, "charge": -1.07, "hydrogen_bonds_accepted": 1, "angle_from_the_leaving_atom": 60}, {"atoms": "Sn4–O13", "group": "OH₂", "length_ang": 2.321, "bond_order": 0.34, "charge": -0.74, "hydrogen_bonds_accepted": 0, "angle_from_the_leaving_atom": 81}]}, {"point": "intermediate 1", "what": "an intermediate with the bond whole, and a new group other than water on the metal", "molecules": "Sn₂H₉PO₉ + H₂O", "free_energy_at_25_C_kJ_per_mol": {"ωB97M-V": -123.2, "PBE0-D3(BJ)": -121.2, "r²SCAN-D4": -128.5, "LC-ωPBE-D3(BJ)": -127.1, "ωB97M-V in C-PCM": -122.8}, "energy_without_thermal_terms_by_ωB97M-V_kJ_per_mol": -188.7, "centre": "Sn4", "centre's_charge": 1.14, "centre's_neighbours": [{"atoms": "Sn4–O3", "group": "OH(Sn), which leaves", "length_ang": 2.209, "bond_order": 0.45, "charge": -0.85, "hydrogen_bonds_accepted": 0}, {"atoms": "Sn4–O5", "group": "OH₂", "length_ang": 2.435, "bond_order": 0.28, "charge": -0.75, "hydrogen_bonds_accepted": 0, "angle_from_the_leaving_atom": 80}, {"atoms": "Sn4–O10", "group": "O(P)", "length_ang": 2.129, "bond_order": 0.52, "charge": -1.02, "hydrogen_bonds_accepted": 0, "angle_from_the_leaving_atom": 97}, {"atoms": "Sn4–O13", "group": "OH₂", "length_ang": 2.618, "bond_order": 0.2, "charge": -0.77, "hydrogen_bonds_accepted": 0, "angle_from_the_leaving_atom": 74}]}, {"point": "held point 1", "what": "No clearly lower saddle was found for this part, in which Sn4–O3 breaks. So B3LYP-D4 held that bond at a series of lengths, and relaxed each structure from its neighbour, starting from an arrangement that the learned potential had searched for. This is that scan's highest point.", "scan's_lengths_ang": [2.35, 2.51, 2.67, 2.82, 2.98, 3.15, 3.31, 3.47, 3.63], "scan's_B3LYP-D4_energies_above_a_minimum_with_the_bond_whole_kJ_per_mol": [12.8, 12.9, 14.3, 16.4, 19.1, 21.6, 23.3, 24.0, 24.1], "free_energy_at_25_C_kJ_per_mol": {"ωB97M-V": -94.7, "PBE0-D3(BJ)": -96.9, "r²SCAN-D4": -106.1, "LC-ωPBE-D3(BJ)": -100.1, "ωB97M-V in C-PCM": -93.1}, "energy_without_thermal_terms_by_ωB97M-V_kJ_per_mol": -168.5, "centre": "Sn4", "centre's_charge": 1.18, "centre's_neighbours": [{"atoms": "Sn4–O3", "group": "OH(Sn), which leaves", "length_ang": 3.631, "bond_order": 0.04, "charge": -0.89, "hydrogen_bonds_accepted": 1}, {"atoms": "Sn4–O5", "group": "OH₂", "length_ang": 2.31, "bond_order": 0.36, "charge": -0.73, "hydrogen_bonds_accepted": 0, "angle_from_the_leaving_atom": 138}, {"atoms": "Sn4–O10", "group": "O(P)", "length_ang": 2.111, "bond_order": 0.55, "charge": -1.02, "hydrogen_bonds_accepted": 0, "angle_from_the_leaving_atom": 69}, {"atoms": "Sn4–O13", "group": "OH₂", "length_ang": 2.222, "bond_order": 0.43, "charge": -0.76, "hydrogen_bonds_accepted": 0, "angle_from_the_leaving_atom": 67}]}, {"point": "the products' complex", "molecules": "SnH₄PO₆⁻ + SnH₇O₄⁺", "free_energy_at_25_C_kJ_per_mol": {"ωB97M-V": -102.2, "PBE0-D3(BJ)": -103.0, "r²SCAN-D4": -114.1, "LC-ωPBE-D3(BJ)": -104.0, "ωB97M-V in C-PCM": -115.2}, "energy_without_thermal_terms_by_ωB97M-V_kJ_per_mol": -177.9, "centre": "Sn4", "centre's_charge": 1.14, "centre's_neighbours": [{"atoms": "Sn4–O3", "group": "OH(Sn), which leaves", "length_ang": 4.199, "bond_order": 0, "charge": -0.9, "hydrogen_bonds_accepted": 1}, {"atoms": "Sn4–O5", "group": "OH", "length_ang": 2.137, "bond_order": 0.55, "charge": -0.87, "hydrogen_bonds_accepted": 2}, {"atoms": "Sn4–O10", "group": "O(P)", "length_ang": 2.176, "bond_order": 0.48, "charge": -1.03, "hydrogen_bonds_accepted": 0}, {"atoms": "Sn4–O11", "group": "OH₂", "length_ang": 2.25, "bond_order": 0.41, "charge": -0.77, "hydrogen_bonds_accepted": 0}]}], "barrier": {"at_25_C_kJ_per_mol": {"ωB97M-V": 28.5, "PBE0-D3(BJ)": 24.3, "r²SCAN-D4": 22.3, "LC-ωPBE-D3(BJ)": 26.9, "ωB97M-V in C-PCM": 29.6}, "range_over_the_methods_kJ_per_mol": 7.3, "that_range_as_percent_of_ωB97M-V's_barrier": 26, "by_ωB97M-V_it_runs": "from intermediate 1 to held point 1", "its_parts_by_ωB97M-V_kJ_per_mol": {"energy_in_a_vacuum": -25.3, "the_continuum": 45.6, "zero_point_energy": 0.6, "thermal_enthalpy": -5.6, "minus_T_times_entropy": 13.3}, "the_same_rise_by_the_structures'_B3LYP-D4_kJ_per_mol": 32.4}, "rates": [{"celsius": 25, "barrier_by_ωB97M-V_kJ_per_mol": 28.5, "log10_of_the_rate_per_second_with_1_mol_per_L_of_etchant": {"ωB97M-V": 7.8, "PBE0-D3(BJ)": 8.5, "r²SCAN-D4": 8.9, "LC-ωPBE-D3(BJ)": 8.1, "ωB97M-V in C-PCM": 7.6}}, {"celsius": 80, "barrier_by_ωB97M-V_kJ_per_mol": 30.5, "log10_of_the_rate_per_second_with_1_mol_per_L_of_etchant": {"ωB97M-V": 8.4, "PBE0-D3(BJ)": 9.0, "r²SCAN-D4": 9.3, "LC-ωPBE-D3(BJ)": 8.6, "ωB97M-V in C-PCM": 8.2}}, {"celsius": 160, "barrier_by_ωB97M-V_kJ_per_mol": 33.5, "log10_of_the_rate_per_second_with_1_mol_per_L_of_etchant": {"ωB97M-V": 8.9, "PBE0-D3(BJ)": 9.4, "r²SCAN-D4": 9.7, "LC-ωPBE-D3(BJ)": 9.1, "ωB97M-V in C-PCM": 8.8}}], "other_minima": [{"point": "intermediate 2", "what": "an intermediate with the bond whole, and a new group other than water on the metal", "molecules": "Sn₂H₇PO₈ + 2 H₂O", "free_energy_at_25_C_kJ_per_mol": {"ωB97M-V": -105.9, "PBE0-D3(BJ)": -103.7, "r²SCAN-D4": -112.3, "LC-ωPBE-D3(BJ)": -105.8, "ωB97M-V in C-PCM": -102.0}, "energy_without_thermal_terms_by_ωB97M-V_kJ_per_mol": -183.4, "centre": "Sn4", "centre's_charge": 1.13, "centre's_neighbours": [{"atoms": "Sn4–O3", "group": "OH(Sn), which leaves", "length_ang": 2.164, "bond_order": 0.49, "charge": -0.86, "hydrogen_bonds_accepted": 0}, {"atoms": "Sn4–O5", "group": "OH₂", "length_ang": 2.522, "bond_order": 0.23, "charge": -0.73, "hydrogen_bonds_accepted": 0, "angle_from_the_leaving_atom": 78}, {"atoms": "Sn4–O8", "group": "O(P)", "length_ang": 2.227, "bond_order": 0.41, "charge": -1.0, "hydrogen_bonds_accepted": 1, "angle_from_the_leaving_atom": 90}, {"atoms": "Sn4–O10", "group": "O(P)", "length_ang": 2.442, "bond_order": 0.28, "charge": -1.05, "hydrogen_bonds_accepted": 1, "angle_from_the_leaving_atom": 89}]}], "ways_into_side_wells": [{"from": "intermediate 1", "to": "intermediate 2", "point": "held point 2", "what": "No lower saddle was found for this part, in which Sn2–O5 goes from 2.77 to 2.72 Å and Sn4–O8 forms. In its place this is the structure relaxed with Sn4–O8 held apart, from which DFT falls to the bonded side when it's let go.", "force_left_on_that_bond_eV_per_ang": 0.1, "free_energy_at_25_C_kJ_per_mol": {"ωB97M-V": -98.3, "PBE0-D3(BJ)": -98.1, "r²SCAN-D4": -104.5, "LC-ωPBE-D3(BJ)": -101.3, "ωB97M-V in C-PCM": -96.4}, "energy_without_thermal_terms_by_ωB97M-V_kJ_per_mol": -166.9, "centre": "Sn4", "centre's_charge": 1.17, "centre's_neighbours": [{"atoms": "Sn4–O3", "group": "OH(Sn), which leaves", "length_ang": 2.186, "bond_order": 0.47, "charge": -0.85, "hydrogen_bonds_accepted": 0}, {"atoms": "Sn4–O8", "group": "O(P)", "length_ang": 3.647, "bond_order": 0, "charge": -1.08, "hydrogen_bonds_accepted": 1, "angle_from_the_leaving_atom": 80}, {"atoms": "Sn4–O10", "group": "O(P)", "length_ang": 2.099, "bond_order": 0.56, "charge": -1.03, "hydrogen_bonds_accepted": 0, "angle_from_the_leaving_atom": 92}, {"atoms": "Sn4–O11", "group": "OH₂", "length_ang": 2.309, "bond_order": 0.35, "charge": -0.73, "hydrogen_bonds_accepted": 0, "angle_from_the_leaving_atom": 85}]}], "net_reaction": {"about": "That bond's reaction with the neutral reagent, between separate molecules in the continuum with no explicit water, each at 1 mol/L but for water, which is pure. Against eight measured equilibria, ωB97M-V's net reactions are 28 kJ/mol (109%) too favourable for the four in which HF replaces a borate's OH, and 6 (47%) off on average for the rest.", "smiles": "O=P(O)(O)O + [OH][Sn][O][Sn][OH] >> O=P(O)(O)[O][Sn][OH] + [OH][Sn][OH]", "free_energy_at_25_C_kJ_per_mol": {"ωB97M-V": -48.7, "PBE0-D3(BJ)": -47.8, "r²SCAN-D4": -44.5, "LC-ωPBE-D3(BJ)": -48.9, "CCSD(T)": -42.4, "ωB97M-V in C-PCM": -29.2}, "energy_without_thermal_terms_by_ωB97M-V_kJ_per_mol": -48.5}, "other_saddles_or_held_points": {"about": "These are the structures' own B3LYP-D4 energies, with no thermal terms, above the reactants' complex. None is on the paths above.", "list": [{"between": ["intermediate 1", "an intermediate with the bond whole, and a new group other than water on the metal"], "is_a_saddle": true, "energy_kJ_per_mol": 21.0, "changing_bonds_ang": ["Sn–O 2.83"]}, {"between": ["the products' complex", "intermediate 2"], "is_a_saddle": true, "energy_kJ_per_mol": 43.3, "changing_bonds_ang": ["O–Sn 3.44", "Sn–O 3.13"]}]}, "starts_in_the_search": 10674, "doubts": ["Some of these results are doubtful; see the notes after them."], "series": ["M(OH)–OMOH, in which what changes is the element M", "Sn(OH)–OSnOH with each etchant"], "structures_ang": {"the separate cluster": ["O 0.228 0.685 1.716", "Sn 0.809 2.214 0.467", "O 0.469 1.234 -1.282", "Sn 0.005 -0.604 -1.969", "O -0.589 -1.250 -0.079", "H -0.844 -2.186 -0.047", "H -0.078 -0.093 1.194"], "the reactants' complex": ["O 0.725 0.752 -2.224", "Sn 1.249 -1.310 -2.456", "O -0.883 -1.800 -2.288", "Sn -2.487 -1.263 -0.902", "O -1.470 0.748 -0.838", "O 2.156 0.488 1.150", "P 1.484 1.844 1.109", "O -0.100 1.629 1.353", "O 2.016 2.895 2.030", "O 1.505 2.430 -0.372", "O -1.189 -1.837 0.682", "O -0.800 -0.367 2.869", "O 1.223 -1.458 -0.248", "H 0.735 1.223 -3.073", "H -1.017 -0.958 2.092", "H 0.310 -1.645 0.145", "H -0.331 0.910 2.027", "H -0.677 0.791 -1.468", "H -1.219 -2.246 -3.085", "H -1.352 -2.755 0.954", "H 1.247 1.767 -1.091", "H -1.642 -0.215 3.325", "H 1.606 -0.673 0.281", "H -1.087 1.049 0.027"], "saddle 1": ["O -2.931 0.118 0.227", "Sn -1.895 1.019 1.847", "O -0.462 1.690 0.374", "Sn 0.091 1.689 -1.724", "O 0.457 -0.421 -1.705", "O 4.162 0.076 1.301", "P 2.589 0.122 0.960", "O 1.900 -0.304 2.229", "O 2.438 -0.988 -0.169", "O 2.199 1.467 0.395", "O -1.265 -1.986 -0.343", "O -0.656 -0.889 2.016", "O -2.176 1.249 -1.958", "H -3.887 0.063 0.382", "H 0.641 -0.744 -2.602", "H 4.731 0.373 0.571", "H 0.330 -0.688 2.108", "H 1.663 -0.795 -0.810", "H -0.631 -1.465 -0.903", "H -2.036 -1.378 -0.263", "H 0.445 1.741 0.760", "H -0.765 -1.418 1.172", "H -2.551 0.773 -1.136", "H -2.391 0.696 -2.728"], "intermediate 1": ["O 0.580 -1.103 -1.947", "Sn 1.297 -2.617 -0.397", "O -0.361 -1.977 0.841", "Sn -0.935 -0.554 2.431", "O 1.425 -0.827 2.964", "O -0.661 0.884 -0.923", "P 0.173 1.713 0.079", "O 1.719 1.400 -0.204", "O -0.018 3.194 -0.039", "O -0.113 1.185 1.517", "O -1.913 2.041 -3.037", "O 2.369 -1.035 0.515", "O -2.655 -0.212 0.487", "H 0.036 -1.488 -2.654", "H 1.601 -1.651 3.446", "H 0.055 -0.310 -1.559", "H -1.179 -2.383 0.506", "H 1.892 -0.920 2.078", "H -1.440 1.660 -2.255", "H -1.871 2.999 -2.904", "H 3.329 -1.160 0.440", "H 1.991 0.461 0.047", "H -2.021 0.223 -0.148", "H -3.300 0.475 0.719"], "held point 1": ["O -1.032 -2.242 1.154", "Sn -0.742 -3.426 -0.823", "O 1.074 -2.366 -1.004", "Sn 1.006 1.128 -1.989", "O 0.383 3.160 -1.083", "O -0.006 0.166 1.353", "P 1.538 0.196 1.253", "O 2.039 -1.314 1.133", "O 2.228 0.832 2.418", "O 1.922 0.882 -0.103", "O -0.827 2.780 1.229", "O -1.628 -1.845 -1.917", "O -0.918 0.450 -1.108", "H -0.653 -1.309 1.249", "H -0.087 3.072 -0.192", "H -1.960 -2.193 1.437", "H 1.761 -2.926 -1.400", "H -0.194 3.698 -1.651", "H -0.578 1.838 1.407", "H -0.442 3.289 1.959", "H -2.586 -1.953 -2.028", "H 1.674 -1.773 0.294", "H -0.729 0.324 -0.133", "H -1.241 -0.469 -1.457"], "the products' complex": ["O 0.688 1.077 -1.144", "Sn 1.718 -0.776 -1.958", "O 1.323 -1.931 -0.239", "Sn -0.005 0.737 2.720", "O 1.519 1.264 1.317", "O -2.539 -0.997 0.767", "P -2.420 0.442 0.311", "O -3.887 1.128 0.287", "O -1.914 0.625 -1.113", "O -1.573 1.278 1.311", "O -0.118 -1.303 1.776", "O -0.646 -1.350 -2.343", "O 3.408 0.113 -0.251", "H 0.960 1.247 -0.185", "H 1.895 2.126 1.559", "H 0.488 -1.502 0.969", "H -4.354 1.066 1.137", "H -0.311 1.003 -1.139", "H 2.157 -2.241 0.147", "H -1.054 -1.372 1.416", "H -0.870 -1.330 -3.287", "H -1.241 -0.670 -1.908", "H 3.950 0.841 -0.595", "H 2.826 0.524 0.445"], "intermediate 2": ["O 0.309 -0.977 -1.937", "Sn 0.082 -2.383 -0.369", "O -0.980 -0.858 0.718", "Sn -0.574 0.880 1.941", "O 0.594 -0.946 3.229", "O 1.624 1.198 -1.470", "P 1.230 1.993 -0.150", "O 1.471 1.014 1.070", "O 2.070 3.228 -0.101", "O -0.302 2.199 -0.096", "O -3.379 -0.503 -0.503", "O 1.909 -1.501 0.745", "O -1.706 0.919 -2.085", "H 0.617 -1.392 -2.759", "H 1.221 -1.387 2.622", "H 1.113 0.332 -1.639", "H -1.905 -0.782 0.356", "H 1.139 -0.598 3.954", "H -2.893 0.088 -1.138", "H -3.986 0.080 -0.022", "H 2.781 -1.779 0.421", "H 1.892 -0.489 0.789", "H -1.059 0.181 -2.176", "H -1.270 1.482 -1.400"], "held point 2": ["O 0.900 -0.602 -1.237", "Sn 0.905 -2.170 0.208", "O -0.524 -1.042 1.428", "Sn -1.165 0.912 2.170", "O -1.465 -2.784 -1.081", "O 1.904 1.775 -0.872", "P 1.523 2.326 0.591", "O 2.375 1.592 1.623", "O 1.702 3.818 0.564", "O 0.014 1.918 0.756", "O -2.741 0.793 0.487", "O 2.474 -0.951 1.483", "O -1.648 -0.086 -1.717", "H 1.271 -0.935 -2.070", "H -2.120 -3.048 -0.417", "H 1.557 0.837 -1.021", "H -1.005 -1.704 1.956", "H -1.749 -1.892 -1.379", "H -2.347 0.518 -0.402", "H -3.219 1.626 0.336", "H 3.388 -1.165 1.238", "H 2.423 0.078 1.525", "H -0.655 -0.169 -1.600", "H -1.798 0.355 -2.567"]}, "notes_on_the_results": {"doubts": ["The highest point of the climb is held point 1, and no saddle, so the barrier is only a rough one."]}, "run_times": ["search by a learned potential (OrbMol-v2) plus a model of solvation (24 atoms): 767 s on 32 vCPUs (Intel Xeon).", "convergence of saddles, with the descents to their ends, by B3LYP-D4 in C-PCM water, in PySCF, 11 runs (24 atoms): 295 to 3,582 s each on 16 vCPUs (AMD EPYC, Intel Xeon).", "relaxation of the lowest candidates by B3LYP-D4 in C-PCM water, in PySCF, 7 runs (24 atoms): 119 to 707 s each on 16 vCPUs (AMD EPYC, Intel Xeon).", "search by a learned potential (OrbMol-v2) plus a model of solvation, 5 runs (17 to 24 atoms): 300 to 1,236 s each on 16 vCPUs (AMD EPYC, Intel Xeon).", "vibrations by B3LYP-D4 in C-PCM water, in PySCF, 10 runs (24 atoms): 426 to 905 s each on 32 vCPUs (AMD EPYC, Intel Xeon).", "def2-TZVPD single points in PySCF, in four functionals in SMD water, and in ωB97M-V also in C-PCM and a vacuum, 13 runs (24 atoms): 648 to 839 s each on 8 vCPUs (AMD EPYC, Intel Xeon).", "relaxed scan of a bond by B3LYP-D4 in C-PCM water, in PySCF (24 atoms): 696 s on 16 vCPUs (AMD EPYC).", "search by a learned potential (OrbMol-v2) plus a model of solvation, 4 runs (5 to 10 atoms): 100 to 306 s each on 4 vCPUs (AMD EPYC).", "relaxation of the lowest candidates by B3LYP-D4 in C-PCM water, in PySCF, 6 runs (5 to 17 atoms): 35 to 276 s each on 4 vCPUs (AMD EPYC, Intel Xeon).", "vibrations by B3LYP-D4 in C-PCM water, in PySCF, 4 runs (5 to 10 atoms): 33 to 216 s each on 4 vCPUs (AMD EPYC).", "vibrations by B3LYP-D4 in C-PCM water, in PySCF, 2 runs (17 atoms): 212 to 213 s each on 16 vCPUs (AMD EPYC).", "def2-TZVPD single points in PySCF, in four functionals in SMD water, and in ωB97M-V also in C-PCM and a vacuum, 6 runs (5 to 17 atoms): 75 to 293 s each on 4 vCPUs (AMD EPYC, Intel Xeon)."]}